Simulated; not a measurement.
{"formula": "NaFeTiS3", "space_group": "P2_1/m", "property": "electric field gradients and quadrupole couplings", "method": {"name": "r²SCAN", "program": "dft", "known_error": "In our tests on 74 crystals, none a known magnet or with a U, 83 quadrupole couplings lay typically 10% from the measured ones, but small ones can be far off, and in four salts with nearly degenerate d orbitals Fe's Mössbauer splittings were mostly 1.6 to 3 times too large."}, "notes": ["The gradients are for atoms at rest. Vzz is the tensor's principal value of largest size. A coupling is the size of eQVzz/h, for the isotope's tabulated quadrupole moment Q (Stone, IAEA, INDC(NDS)-0833, 2021). A site's number counts its element's sites in the structure's order.", "The gradients are those of the magnetic state, whose order, uneven filling of the orbitals or slight distortion can give a site a gradient or an asymmetry that the structure's symmetry forbids. Where it makes a site's atoms differ, the largest is given. An NQR line leaves out the hyperfine field of that order, which would split it.", "The remaining notes are on the crystal's structure and ground state.", "r²SCAN's large moments can open a gap in a chalcogenide or pnictide of Fe, Co or Ni that is really a metal, as FeSe is, though a real gap may also be over twice as wide.", "r²SCAN can choose the wrong magnetic order, or give one to a crystal that really has none.", "r²SCAN puts the magnetic metals Cr, Fe and Co too low in energy beside many of their compounds, so this crystal's energy above the hull may be too high."], "caution": "Some of these results are doubtful; see the notes after them.", "structure": {"cell": {"a": 7.625, "b": 3.559, "c": 8.915, "beta": 109.84}, "sites": [["Na", "2e", 0.224, 0.25, 0.2344], ["Fe", "2e", 0.0922, 0.25, 0.6148], ["Ti", "2e", 0.6891, 0.25, 0.159], ["S", "2e", 0.1008, 0.25, 0.8681], ["S", "2e", 0.5449, 0.25, 0.8585], ["S", "2e", 0.7731, 0.25, 0.4667]], "relaxed_in": "r²SCAN", "starting_structure": "a calculated one from the Alexandria database"}, "values": {"sites": {"Na": {"Vzz_1e21_V_per_m2": 0.61, "asymmetry": 0.36, "Vzz_axis": "towards a neighbouring S", "isotope": "23Na", "quadrupole_coupling_size_MHz": 1.52, "highest_NQR_line_MHz": 0.779}, "Fe": {"Vzz_1e21_V_per_m2": -8.37, "asymmetry": 0.37}, "Ti": {"Vzz_1e21_V_per_m2": 0.97, "asymmetry": 0.21, "isotope": "49Ti", "quadrupole_coupling_size_MHz": 5.8, "highest_NQR_line_MHz": 1.24}, "S1": {"Vzz_1e21_V_per_m2": 2.63, "asymmetry": 0.54, "isotope": "33S", "quadrupole_coupling_size_MHz": 4.41, "highest_NQR_line_MHz": 2.31}, "S2": {"Vzz_1e21_V_per_m2": -1.49, "asymmetry": 0.56, "isotope": "33S", "quadrupole_coupling_size_MHz": 2.5, "highest_NQR_line_MHz": 1.32}, "S3": {"Vzz_1e21_V_per_m2": 1.92, "asymmetry": 0.94, "isotope": "33S", "quadrupole_coupling_size_MHz": 3.23, "highest_NQR_line_MHz": 1.84}}}, "ground_state": {"method": "r²SCAN", "program": "dft", "energy_above_hull_meV_per_atom": 10, "magnetic_order": "antiferromagnetic"}, "notes_on_the_results": {"notes": ["Where the asymmetry is near 1, Vzz's sign and axis say little."]}, "run_times": {"this_property": ["r²SCAN single point with electric field gradients (24 atoms, 90 k-points, spin-polarised): 77 s on 16 vCPUs (Intel Xeon)."]}}